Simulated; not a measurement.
{"formula": "C8H7CuIN3", "space_group": "P-1", "property": "relaxed structure and formation energy", "method": {"name": "r²SCAN+rVV10", "program": "dft", "known_error": "On molecular and organic crystals with hydrogen in our tests, none with a Hubbard U, it put 14 formation energies 0.1 eV per atom below their measured enthalpies, and made volumes 5% too small, on average. Its competing phases and elements may have used any of our builds. Put on one zero, their energies agreed within 0.13 meV per atom in nine of ten, but about one magnetic run in fifty ended in another state."}, "notes": ["The values with spin–orbit coupling rest on a further run, with no atom moved. All the others leave it out.", "The hull is built from a list of measured and predicted phases of these elements, in the same method. Most of those were relaxed by a learned potential and then loosely by DFT, which in a few left the potential's cell as it was.", "In our tests the cohesive energies of 22 transition metals missed by 0.4 eV per atom on average, and a compound carries its elements' errors in proportion.", "The formation energy leaves out zero-point energy, which matters with so much hydrogen, and in our tests those of compounds rich in N–H bonds lay 0.06 to 0.19 eV per atom below their measured enthalpies.", "An organic compound can lie far above the hull and still keep, since its bonds change only over high barriers.", "The groups are judged by their atoms' distances, and leave out bonds to metals.", "A label such as C1 counts that element's sites, in the structure's order.", "The formation energy is relative to fcc Cu, graphite, N₂ molecules, H₂ molecules and solid I₂.", "Our list of phases has no other structure of this formula, so none was compared.", "r²SCAN binds monovalent Cu in halides too weakly against divalent Cu and the metal, by 0.3 to 0.5 eV for each Cu atom in our tests against measurement. So it makes the real CuCl, CuBr and CuI unstable, and halides with less Cu too stable.", "r²SCAN+rVV10 puts Cu's and Ag's filled d levels too high, so such a compound's gap is typically 0.6 to 1.1 eV too narrow, and can close."], "structure": {"cell": {"a": 8.007, "b": 8.105, "c": 8.572, "alpha": 113.85, "beta": 101.05, "gamma": 109.36}, "sites": [["Cu", "2i", 0.2248, 0.093, 0.4584], ["C", "2i", 0.1562, 0.8051, 0.0871], ["C", "2i", 0.1582, 0.6425, 0.9478], ["C", "2i", 0.2518, 0.5418, -0.0075], ["C", "2i", 0.3325, 0.7742, 0.3102], ["C", "2i", 0.3382, 0.5292, 0.6096], ["C", "2i", 0.3454, 0.6122, 0.1785], ["C", "2i", 0.4522, 0.5205, 0.2385], ["C", "2i", 0.4708, 0.715, 0.7557], ["N", "2i", 0.239, 0.8694, 0.267], ["N", "2i", 0.3861, 0.3829, 0.6142], ["N", "2i", 0.3987, 0.3189, 0.1504], ["H", "2i", 0.0841, 0.887, 0.0568], ["H", "2i", 0.0873, 0.5963, 0.8058], ["H", "2i", 0.2101, 0.4904, 0.505], ["H", "2i", 0.2537, 0.4129, 0.885], ["H", "2i", 0.2902, 0.2118, 0.0257], ["H", "2i", 0.3957, 0.8259, 0.4553], ["H", "2i", 0.4802, 0.8637, 0.8011], ["I", "2i", 0.1288, 0.9371, 0.683]], "relaxed_in": "r²SCAN+rVV10", "before_relaxation": {"source": "a measured one from the Crystallography Open Database", "space_group": "P-1", "cell": {"a": 8.141, "b": 8.306, "c": 8.816, "alpha": 114.68, "beta": 101.99, "gamma": 108.26}, "sites": [["Cu", "2i", 0.2077, 0.085, 0.4643], ["C", "2i", 0.1582, 0.8032, 0.0933], ["C", "2i", 0.1646, 0.6487, 0.9572], ["C", "2i", 0.2582, 0.5524, 0.0014], ["C", "2i", 0.3302, 0.7734, 0.3116], ["C", "2i", 0.3352, 0.5191, 0.6087], ["C", "2i", 0.3479, 0.6181, 0.1835], ["C", "2i", 0.456, 0.5286, 0.2426], ["C", "2i", 0.4664, 0.7007, 0.7495], ["N", "2i", 0.2365, 0.8664, 0.2701], ["N", "2i", 0.3828, 0.3746, 0.6128], ["N", "2i", 0.4016, 0.3317, 0.1588], ["H", "2i", 0.0961, 0.8683, 0.0616], ["H", "2i", 0.1066, 0.6094, 0.8366], ["H", "2i", 0.2287, 0.4951, 0.522], ["H", "2i", 0.2615, 0.4447, 0.9109], ["H", "2i", 0.301, 0.2416, 0.0638], ["H", "2i", 0.3865, 0.8154, 0.4332], ["H", "2i", 0.467, 0.8221, 0.7781], ["I", "2i", 0.1354, 0.9434, 0.6917]]}}, "values": {"formation_energy_eV_per_atom": -0.037, "energy_above_hull_meV_per_atom": 193, "cohesive_energy_eV_per_atom": 4.94, "band_gap_eV": 1.54, "gap_is_direct": false, "least_direct_gap_eV": 1.59, "density_g_per_cm3": 2.51, "volume_Å3_per_atom": 11.11, "magnetic_order": "none", "formation_energy_with_spin_orbit_eV_per_atom": -0.035, "band_gap_with_spin_orbit_eV": 1.52, "least_direct_gap_with_spin_orbit_eV": 1.57, "covalent_groups_of_non_metals_per_formula_unit": {"C8H7N3": 1}, "dimensions_of_bonding": 1, "is_polar": false, "nearest_neighbours_Å": {"N–H": 1.02, "C–H": 1.08, "C–N": 1.34, "C–C": 1.37, "Cu–N": 1.94, "H–I": 2.57}, "neighbours": {"Cu": "2 N at 1.94 and 1.95 Å (136° apart) and 2 I at 2.74 and 2.79 Å [CuN₂I₂, with angles of 95 to 136°]", "C1, C4, C5 and C8": "1 H at 1.08 Å, 1 N at 1.34 to 1.37 Å and 1 C at 1.37 to 1.39 Å (N–C–C 106 to 123°)", "C2 and C3": "1 H at 1.08 to 1.09 Å and 2 C at 1.38 to 1.40 Å (C–C–C 118 to 119°)", "C6": "3 C (1 at 1.39, 1 at 1.40 and 1 at 1.45 Å)", "C7": "2 N at 1.34 and 1.36 Å and 1 C at 1.45 Å", "N1 and N2": "2 C at 1.34 to 1.37 Å (106 to 118° apart) and 1 Cu at 1.94 to 1.95 Å", "N3": "1 H at 1.02 Å and 2 C at 1.36 Å (C–N–C 108°)", "H1, H2, H3, H4, H6 and H7": "1 C at 1.08 to 1.09 Å", "H5": "1 N at 1.02 Å, facing 1 I at 2.57 Å (N–H···I 158°)", "I": "1 H at 2.57 Å (bonded to another atom) and 2 Cu at 2.74 and 2.79 Å (Cu–I–Cu 85°)"}, "shortest_distances_of_other_pairs_Å": {"Cu–C": 2.88, "Cu–Cu": 3.74}, "lowest_mixture_of_other_formulas": [{"formula": "C", "share_of_atoms": 0.362}, {"formula": "NH4I", "space_group": "P4/nmm", "share_of_atoms": 0.3, "formation_energy_eV_per_atom": -0.499, "structure_is_from": "the Materials Project"}, {"formula": "C3H6N6", "space_group": "P2_1/c", "share_of_atoms": 0.188, "formation_energy_eV_per_atom": -0.23}, {"formula": "NH3", "space_group": "P2_13", "share_of_atoms": 0.1, "formation_energy_eV_per_atom": -0.365, "structure_is_from": "the Materials Project"}, {"formula": "Cu", "share_of_atoms": 0.05}], "energy_above_that_mixture_meV_per_atom": 193}, "measured": ["Measured at 298 K: a = 8.141 Å, b = 8.306 Å, c = 8.816 Å, α = 114.68°, β = 101.99° and γ = 108.26° (Zhan, Acta Crystallographica E, 2011; COD 2231779). The relaxed volume is 6.0% smaller. In the measured cell, the relaxed fractional coordinates put every atom but H within 0.17 Å of its measured place, and every H within 0.30 Å. A measured place of H is often rough, above all where it was found with X-rays, which hardly see H and put it too near the atom that it is bonded to.", "Measured: volume 11.83 Å³/atom (298 K, diffraction)."], "notes_on_the_results": {"notes": ["DFT reaches this structure both by itself and after a learned potential has taken the relaxation's first steps. No distortion of lower symmetry was looked for, except any that an order of spins or orbitals brings, so the crystal may be unstable against one.", "Its volume ends 6% smaller than in the measured structure from which it began. The calculation leaves out thermal and zero-point expansion.", "Through its 2 N and 2 I, Cu shares an edge with 1 Cu. That count leaves out C.", "The strongest bonds, judged by their lengths, form chains, and the shortest contact between those is H–I at 2.57 Å. Between atoms other than H it is C–C at 3.25 Å.", "No moments survive from a start with parallel spins.", "The band gap is indirect, from the zone-boundary point k = (0.5, −0.5, 0) to Γ. The least direct gap lies at a point near k = (0.43, −0.35, 0.03). Here k is in the reciprocal axes of the conventional cell."]}, "run_times": {"relaxation_and_ground_state": ["The learned potential PET-MAD, first guess at the structure, which DFT may not use (40 atoms): 27 s on 4 vCPUs (AMD EPYC).", "r²SCAN+rVV10 single point, 3 runs (40 atoms, 3×3×3 k-mesh): from 9 s to 17 s (spin-polarised) on 16 vCPUs (AMD EPYC), summing to 43 s.", "r²SCAN+rVV10 relaxation, 4 runs (40 atoms): from 17 s (96 k-points, 2 steps) to 27 s (18 k-points, 11 steps) on 16 vCPUs (AMD EPYC), summing to 91 s.", "r²SCAN+rVV10 single point with band energies, 3 runs (40 atoms, 3×3×3 k-mesh): from 8 s (bands at 30 k-points) to 21 s (bands at 120 k-points) on 16 vCPUs (AMD EPYC), summing to 49 s.", "r²SCAN+rVV10+SOC single point with band energies (40 atoms, 3×3×3 k-mesh, bands at 15 k-points): 21 s on 16 vCPUs (AMD EPYC).", "Together these used 56 vCPU-minutes."]}}